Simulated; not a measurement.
{"formula": "RbNaNpCl5", "space_group": "C2/c", "property": "Mössbauer parameters", "of": {"nucleus": "237Np"}, "method": {"name": "r²SCAN", "program": "dft", "known_error": "In our tests its isomer shifts missed 6 measured ones by 6 mm/s on average, of a range of 92."}, "notes": ["The parameters are for atoms at rest. They are calculated with harder PAW data than usual. Velocities are for the γ ray of 59.54 keV. They are calculated without the U, on the structure and in the magnetic order that r²SCAN+U gave. The coupling is eQVzz, for the ground level's tabulated quadrupole moment Q of +3886 mb (Stone, IAEA, INDC(NDS)-0833, 2021).", "The isomer shift is against NpAl₂, from the density at the nucleus by a straight line that is fitted to the measured shifts of 6 sites. So few sites, of which only one is in a metal, make the known error itself unsure. The one of Np(VI) was missed by 16 mm/s when it was left out of the fit. We haven't compared this nucleus's calculated couplings with measured ones.", "Spin–orbit coupling is left out, which can move the gradients at and beside Np. In our tests it moved some heavy elements' by next to nothing, and Bi's in Bi₂Se₃ by over half.", "The gradients are those of the magnetic state, whose order, uneven filling of the orbitals or slight distortion can give a site a gradient or an asymmetry that the structure's symmetry forbids.", "The remaining notes are on the crystal's structure and ground state.", "The ground state's moments on neptunium are the spins alone, without the orbital moments that spin–orbit coupling brings. The real moments on neptunium, and their order, may be quite different, or they may vanish.", "With spin–orbit coupling a gap in r²SCAN+U is usually too narrow, so it needn't be nearer the real one than the gap without.", "r²SCAN+U can choose the wrong magnetic order, or give one to a crystal that really has none."], "caution": "The crystal's structure or ground state is in some doubt; see the notes after the results.", "structure": {"cell": {"a": 8.976, "b": 12.877, "c": 10.189, "beta": 111}, "sites": [["Rb", "4e", 0, 0.3467, 0.25], ["Na", "4e", 0, 0.6812, 0.25], ["Np", "4a", 0, 0, 0], ["Cl", "4e", 0, 0.0865, 0.25], ["Cl", "8f", 0.1128, 0.193, 0.6023], ["Cl", "8f", 0.1875, 0.4467, 0.9468]], "relaxed_in": "r²SCAN+U (U = 1 eV on Np)", "starting_structure": "a calculated one from the Alexandria database"}, "values": {"sites": {"Np": {"isomer_shift_mm_per_s": 30, "quadrupole_coupling_mm_per_s": null}}}, "ground_state": {"method": "r²SCAN+U", "program": "dft", "energy_above_hull_meV_per_atom": 71, "magnetic_order": "ferromagnetic", "kind_of_order_is_decided_in_this_method": false}, "notes_on_the_results": {"notes": ["At Np the calculation gives a quadrupole coupling eQVzz of −39.11 mm/s, from Vzz = −20.0 at 44° to its shortest bond (to Cl) and η = 0.95, with Vzz in 10²¹ V/m².", "No quadrupole coupling is given as a value, since the f shell may be partly filled, and this calculation can't be relied on for which of its orbitals are filled.", "No hyperfine field is given, since at Np it usually comes mostly from the 5f electrons' orbital moment, which needs spin–orbit coupling.", "The remaining notes are on the crystal's structure and ground state.", "The magnetic order is undecided, since the lowest states are too close to rank with confidence.", "The electrons with a U may settle in several states, and this is the lowest that a search found in this cell."]}, "run_times": {"this_property": ["r²SCAN single point (16 atoms, 3×3×3 k-mesh, spin-polarised): 85 s on 4 vCPUs (Intel Xeon).", "r²SCAN single point (16 atoms, 84 k-points, spin-polarised): 85 s on 16 vCPUs (Intel Xeon).", "r²SCAN single point with electric field gradients (16 atoms, 84 k-points, spin-polarised, 800 eV cutoff): 3.8 min on 16 vCPUs (Intel Xeon).", "Together these used 89 vCPU-minutes."]}}